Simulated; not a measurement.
{"formula": "Zr2V17", "space_group": "R-3m", "property": "magnetic ground state among collinear orders", "method": {"name": "r²SCAN", "program": "dft", "known_error": "On metals of V to Ni other than oxides and halides in our tests, it told rightly whether a magnet has a net moment or is an antiferromagnet in 82 of 96, made strong magnets' net moments 14% too large on average, and gave moments to 13 of 22 that have no magnetic order. Its competing phases and elements may have used any of our builds. Put on one zero, their energies agreed within 0.13 meV per atom in nine of ten, but about one magnetic run in fifty ended in another state."}, "notes": ["The moments are spins alone, and a site's is that within a sphere whose radius is about 0.4 of its atom's shortest bond.", "A label such as V1 counts that element's sites, in the structure's order.", "The polarisation is averaged over about 0.1 eV.", "Moments that are too large can reverse the polarisation's sign, as they do in iron.", "In our tests r²SCAN made most magnetic metals' net moments too large, a few by over half. A weak moment can be several times too large, and even a large one may not be real."], "caution": "Some of these results are doubtful; see the notes after them.", "structure": {"cell": {"a": 8.856, "c": 12.438}, "sites": [["Zr", "6c", 0, 0, 0.3346], ["V", "6c", 0, 0, 0.0947], ["V", "9d", 0.5, 0, 0.5], ["V", "18f", 0.3051, 0, 0], ["V", "18h", 0.1625, 0.8375, 0.4815]], "relaxed_in": "r²SCAN", "starting_structure": "a calculated one from the Alexandria database"}, "values": {"magnetic_order": "ferrimagnetic", "kind_of_order_is_decided_in_this_method": true, "net_moment_μB_per_formula_unit": 1.2, "magnetisation_T": 0.05, "site_moments_μB": {"Zr": -0.05, "V1": -0.86, "V2": -0.16, "V3": 0.65, "V4": -0.08}, "spin_polarisation_at_fermi_level_percent": 2, "list_of_orders": [{"order": "the ground state's order (spins opposed in all of the V1–V3 pairs at 2.95 Å and none of the V3–V3 pairs at 4.17 Å)", "energy_meV_per_magnetic_atom": 0}, {"order": "spins opposed in all of the V1–V3 pairs at 2.95 Å and all of the V3–V3 pairs at 4.17 Å (0.3 to 0.9 μB on V)", "energy_meV_per_magnetic_atom": 7.3}, {"order": "no moments", "energy_meV_per_magnetic_atom": 16.7}]}, "ground_state": {"method": "r²SCAN", "program": "dft", "energy_above_hull_meV_per_atom": 111}, "notes_on_the_results": {"notes": ["By their coarse meshes of k-points, the list's energies can be several meV off.", "Spins are parallel out to 2.70 Å, and opposed in all of the V1–V3 pairs at 2.95 Å and in none of the V3–V3 pairs at 3.45 Å. That leaves out the V atoms with smaller moments.", "This is the lowest state found from 81 collinear starts. The list's distances and energies, per magnetic atom, are from rougher runs with fewer k-points, on the structure relaxed from parallel spins. Some spins of a parallel start turned over by themselves, so there is no relaxed parallel state to compare with. The atoms that count as magnetic here are 47% of the V."]}}